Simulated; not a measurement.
{"fragment": "CCCCC", "formula": "C5", "face": "Rh(111)", "about": "Part of a survey of atoms and small clusters of C, B, Si and P, some with N or O, which a precursor or co-reactant might leave in the thermal atomic layer deposition of Rh on itself. The slab was cut from the crystal at rev-vdW-DF2's lattice (a = 3.811 Å), and is 6.6 Å thick, with its lowest 50% of atoms held. In rev-vdW-DF2's tests of this slab with Cl, CO and an adatom, a finer k-mesh than the energies' moved an energy of adsorption by up to 0.01 eV (0.6%), a wider cell (where the site was the same) by 0.04 eV (2.1%), and more held layers by 0.06 eV (3.0%), where the percentages are of those energies' mean size. The clean slab has no moment in rev-vdW-DF2, but r²SCAN+rVV10 has a magnetic state that is 3 meV an atom lower, which isn't used.", "method": "Plane-wave PAW DFT. rev-vdW-DF2 made the structures and vibrations, from starts that learned potentials proposed, and r²SCAN+rVV10, optB88-vdW and RPBE are single points on those structures. optB88-vdW is close kin to rev-vdW-DF2, so their agreement shows little, and RPBE has no dispersion, so it binds large fragments too weakly. A star marks what is adsorbed. Each fragment is alone in its cell on a clean face, where a film that grows is crowded and rough. Energies are electronic, with no zero-point energy unless they say so. The slab is Rh64, with its lowest 32 atoms held, in a cell of 1.01 nm² by 22.5 Å, with a dipole correction. Its k-mesh is 2×2 shifted for structures and 3×3 shifted for energies, which are extrapolated from a Gaussian smearing of 0.2 eV. Each energy had a search for lower electronic states. rev-vdW-DF2's also tested for a magnet, and the other methods have spin only where it found one. Free molecules and solids were relaxed in rev-vdW-DF2 too, in cells and meshes of their own, and each method has one cutoff for them and the slab. Atoms count as bonded within 1.22 times the sum of their covalent radii plus 0.1 Å, and hollows of different stacking aren't told apart. Wavenumbers are with the slab held still, so by the reduced mass the stretch of a bond to one of its atoms is too low, by up to about half where that atom is much the lighter.", "search": "The learned potential PET-MAD relaxed 112 starts, which were made by docking it at random sites. It then tried 96 changes to the lowest. Another learned potential relaxed 144 more starts. DFT relaxed 5 of the proposed structures.", "known_errors": ["Against 9 binding energies of H, O and small molecules on Ru, Rh and Ir, derived from measurements, the mean absolute error was 0.33 eV (29% of the mean size) in rev-vdW-DF2, 0.49 (43%) in r²SCAN+rVV10, 0.33 (29%) in optB88-vdW and 0.29 (25%) in RPBE. In rev-vdW-DF2, all of them were too strong. RPBE's error is mostly that of NH₃ and two alkanes, which it binds too weakly or not at all. In rev-vdW-DF2, 7 differences between them of over 0.2 eV (0.61 on average) were 25% off, and 100% had the right sign. So rev-vdW-DF2 missed our pass mark (0.2 eV and 25%, with differences under 50% off and 85% right in sign). Trends between faces are barely tested. No measured case had a halogen, a precursor or a large ligand, or was on Mo or a compound.", "No measured case had B, Si, P, a bare cluster or a C–C scission, and the error in an energy of formation grows with each atom.", "A random 75 early fragments were searched again, about three times as hard and from another seed. In rev-vdW-DF2 that found a state over 0.1 eV lower (3% of a mean formation energy) in 6 of them, by at most 0.8 eV. The larger ones among them had had about 50 to 65 starts on PET-MAD, where later ones have 112."], "formation_energy_eV": {"reaction": "5 CH4(g) → CCCCC* + 10 H2(g)", "rev-vdW-DF2": 8.5, "r²SCAN+rVV10": 9.12, "optB88-vdW": 8.68, "RPBE": 10.15, "range": "1.65 eV, 18% of their mean size (0.62 eV without RPBE)", "signs": "agree"}, "formation_energy_per_atom_eV": {"rev-vdW-DF2": 1.7, "r²SCAN+rVV10": 1.82, "optB88-vdW": 1.74, "RPBE": 2.03}, "in_rev-vdW-DF2": {"bonded": "C to 3 Rh (×2); C to 1 Rh (×3)", "bonds_to_the_slab_Å": {"C1–Rh(s)": [2.02, 2.02, 2.11], "C2–Rh(s)": [2.12], "C3–Rh(s)": [2.06], "C4–Rh(s)": [2.11], "C5–Rh(s)": [2.01, 2.03, 2.11]}, "own_bonds_Å": {"C1–C2": 1.36, "C2–C3": 1.36, "C3–C4": 1.36, "C4–C5": 1.37}, "bader_charge_e": -0.93, "bader_charges_e": {"C1": -0.22, "C2": -0.21, "C3": -0.08, "C4": -0.21, "C5": -0.22}, "work_function_eV": {"clean": 5.43, "with_it": 5.28}, "d_band_centre_of_the_bonded_atoms_when_clean_eV": -1.77, "largest_move_of_a_slab_atom_Å": 0.21, "wavenumbers_cm-1": "134 160 205 234 346 362 365 387 403 449 453 731 1150 1458 1646", "poses_and_their_eV_above_it_on_the_structures_mesh": [["C to 3 Rh (×2); C to 1 Rh (×3)", 0.0], ["C to 3 Rh (×2); C to 2 Rh; C to 1 Rh (×2)", 0.02], ["C to 3 Rh (×2); C to 1 Rh (×2); C to 2 Rh", 0.02], ["C to 3 Rh (×2); C to 1 Rh (×2)", 0.26]], "structure_Å": "C1 0.00 0.00 1.37; C2 -1.28 0.13 1.82; C3 -2.62 0.36 1.76; C4 -3.95 0.12 1.81; C5 -5.24 0.01 1.37; Rh(s) -1.29 -0.96 0.00; Rh(s) 0.07 1.54 0.08; Rh(s) 1.41 -0.86 0.21; Rh(s) -2.64 1.55 0.08; Rh(s) -3.97 -0.96 -0.01; Rh(s) -6.67 -0.86 0.21; Rh(s) -5.34 1.54 0.07"}, "run_times": ["a search for a fragment's poses with the learned potential PET-MAD (69 atoms): 629 s on 16 vCPUs (Intel Xeon).", "relaxations with a learned potential, and not DFT (69 atoms): 15 s on one shared H100.", "rev-vdW-DF2 relaxation of a slab, 6 runs (64 to 69 atoms): 27 to 121 s each on 16 vCPUs (AMD EPYC, Intel Xeon).", "rev-vdW-DF2 single point on a slab, with a search for lower electronic states, 4 runs (64 to 69 atoms): 21 to 314 s each on 16 vCPUs (AMD EPYC, Intel Xeon).", "r²SCAN+rVV10 single point on a slab, with a search for lower electronic states, 2 runs (64 to 69 atoms): 103 to 128 s each on 16 vCPUs (AMD EPYC, Intel Xeon).", "optB88-vdW single point on a slab, with a search for lower electronic states, 2 runs (64 to 69 atoms): 43 to 71 s each on 16 vCPUs (AMD EPYC, Intel Xeon).", "RPBE single point on a slab, with a search for lower electronic states, 2 runs (64 to 69 atoms): 26 to 36 s each on 16 vCPUs (AMD EPYC).", "rev-vdW-DF2 force constants of an adsorbate by finite differences in the DFT code (69 atoms): 1,044 s on 16 vCPUs (Intel Xeon)."]}